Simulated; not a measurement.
{"formula": "C13H16Ru", "space_group": "P-1", "property": "Mössbauer parameters", "of": {"nucleus": "99Ru"}, "method": {"name": "r²SCAN+rVV10", "program": "dft", "known_error": "In our tests its isomer shifts missed 11 measured ones by 0.06 mm/s on average, of a range of 1.9."}, "notes": ["The parameters are for atoms at rest. Velocities are for the γ ray of 89.4 keV. The coupling is eQVzz, for the excited level's tabulated quadrupole moment Q of +231 mb (Stone, IAEA, INDC(NDS)-0833, 2021).", "The isomer shift is against Ru metal, from the density at the nucleus by a straight line that is fitted to the measured shifts of 11 sites. Four of those are complex ions, which we calculated in salts of our own choice. We haven't compared this nucleus's calculated couplings with measured ones.", "The remaining notes are on the crystal's structure and ground state.", "In a crystal of molecules, the gap in r²SCAN+rVV10 was typically 35 to 45% narrower than by G₀W₀ in our tests."], "values": {"sites": {"Ru": {"isomer_shift_mm_per_s": -0.55, "quadrupole_coupling_mm_per_s": -0.47, "Vzz_1e21_V_per_m2": -6.06, "asymmetry": 0.47, "Vzz_axis": "towards a neighbouring C"}}}, "structure": {"cell": {"a": 7.555, "b": 8.201, "c": 8.397, "alpha": 90.34, "beta": 108.79, "gamma": 92.28}, "sites": [["Ru", "2i", 0.2287, 0.2423, 0.2642], ["C", "2i", 0.0111, 0.9415, 0.8001], ["C", "2i", 0.0099, 0.3017, 0.3773], ["C", "2i", 0.0777, 0.7893, 0.7733], ["C", "2i", 0.1453, -0.006, 0.3257], ["C", "2i", 0.164, 0.2375, 0.5034], ["C", "2i", 0.2197, 0.8351, 0.2936], ["C", "2i", 0.2262, 0.0812, 0.4797], ["C", "2i", 0.244, 0.4453, 0.1053], ["C", "2i", 0.2607, 0.3885, 0.9389], ["C", "2i", 0.3859, 0.2421, 0.9643], ["C", "2i", 0.4035, 0.4493, 0.2551], ["C", "2i", 0.4355, 0.186, 0.1449], ["C", "2i", 0.4919, 0.6946, 0.7218], ["H", "2i", 0.0379, 0.5782, 0.608], ["H", "2i", 0.0764, 0.0098, 0.9165], ["H", "2i", 0.1204, 0.3557, 0.8533], ["H", "2i", 0.1529, 0.7331, 0.3397], ["H", "2i", 0.1447, 0.5402, 0.0949], ["H", "2i", 0.1921, 0.7383, 0.8712], ["H", "2i", 0.2334, 0.3073, 0.6181], ["H", "2i", 0.1917, 0.8145, 0.1591], ["H", "2i", 0.344, 0.0315, 0.5755], ["H", "2i", 0.3162, 0.4887, 0.8797], ["H", "2i", 0.3163, 0.1416, 0.878], ["H", "2i", 0.3703, 0.8323, 0.3571], ["H", "2i", 0.3755, 0.7129, 0.6085], ["H", "2i", 0.4354, 0.545, 0.3514], ["H", "2i", 0.4857, 0.7253, 0.0656], ["H", "2i", 0.4955, 0.0663, 0.1668]], "relaxed_in": "r²SCAN+rVV10", "starting_structure": "a measured one from the Crystallography Open Database"}, "ground_state": {"method": "r²SCAN+rVV10", "program": "dft", "energy_above_hull_meV_per_atom": 162, "magnetic_order": "none"}, "notes_on_the_results": {"notes": ["By Löwdin's projections, Ru's d orbitals hold 7.11 electrons, and dxy + dx²−y² − (dxz + dyz)/2 − dz² is −0.07, with z along the axis of Vzz. These counts move charge from anions to cations, so they compare only between sites with like neighbours, and to about 0.03 electron. A positive imbalance makes Vzz more positive, but uneven p orbitals, which aren't counted, often outweigh it."]}, "run_times": {"this_property": ["r²SCAN+rVV10 single point with electric field gradients (60 atoms, 80 k-points): 16 s on 16 vCPUs (AMD EPYC).", "r²SCAN+rVV10 single point (60 atoms, 80 k-points): 27 s on 16 vCPUs (AMD EPYC).", "Together these used 11 vCPU-minutes."]}}